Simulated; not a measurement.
{"series": "Permittivity and gap: rutile TiO₂ with n times 2 Al for Ti and 1 O vacancy, in the lowest arrangement found, as a (110) film at +2% biaxial strain", "what_changes": "the share", "about": "These values are gathered from the members' own records, and the series may have further members that aren't given here. A pair of members is compared in the methods that have both. The methods disagree on it if two put it in opposite orders, each by more than any stated margin, and it's otherwise too close to tell if one is within that margin. Signs are counted likewise. A percentage is null where the mean size is within the margin. Agreement between methods doesn't show that they're right.", "quantities": [{"quantity": "1000 over the static permittivity normal to the film", "methods_and_checks": [{"for": ["n = 0"], "about": "DFT in VASP at 0 K, in small ordered cells, from structures that the learned potential PET-MAD proposed. Each functional has its own relaxations. A ferroelectric cell's permittivity is that of one frozen domain. So a dopant or strain that makes it more polar can lower it here, and yet raise it at room temperature, by bringing the Curie point nearer. No such permittivity has a check against measurements. Of the checks against measurements that bear on such cells, r²SCAN+rVV10 passed 1 and missed 3, as the members' records say. Undoped rutile TiO₂ is much too soft here. Its permittivity in r²SCAN+rVV10 is about 270 along a and 440 along c, against a measured 90 and 167 at room temperature, and 115 and 251 at 4 K (Samara and Peercy). So it probably turns polar too readily with strain or dopants. In PBEsol even the stress-free crystal distorts, by its vibration at (½, ½, ¼), which the real one doesn't."}, {"for": ["n = 1 in 16 formula units, Ti₁₄Al₂O₃₁", "n = 1 in 8 formula units, Ti₆Al₂O₁₅"], "about": "DFT in VASP at 0 K, in small ordered cells, from structures that the learned potential PET-MAD proposed. Each functional has its own relaxations. A ferroelectric cell's permittivity is that of one frozen domain. So a dopant or strain that makes it more polar can lower it here, and yet raise it at room temperature, by bringing the Curie point nearer. No such permittivity has a check against measurements. Of the checks against measurements that bear on such cells, r²SCAN+rVV10 passed 1 and missed 4, as the members' records say. It missed the check of changes with doping and alloying. A doped cell is one arrangement in one shape of cell, either of which can decide the sign of a change. Undoped rutile TiO₂ is much too soft here. Its permittivity in r²SCAN+rVV10 is about 270 along a and 440 along c, against a measured 90 and 167 at room temperature, and 115 and 251 at 4 K (Samara and Peercy). So it probably turns polar too readily with strain or dopants. In PBEsol even the stress-free crystal distorts, by its vibration at (½, ½, ¼), which the real one doesn't."}], "members": [{"member": "n = 0", "note": "By formal charges, its ions' shifts give a polarisation in µC/cm² of 2.5 in r²SCAN+rVV10, 8.4 in PBEsol and 3 in the LDA. Its own record lists a doubt.", "r²SCAN+rVV10": 7.3, "LDA": 8.8}, {"member": "n = 1 in 16 formula units, Ti₁₄Al₂O₃₁", "note": "Its own record lists a doubt."}, {"member": "n = 1 in 8 formula units, Ti₆Al₂O₁₅", "note": "As the cell repeats, its added Al atoms form endless sheets of sites under 4.7 Å apart. By formal charges, its ions' shifts give a polarisation in µC/cm² of 14.5 in r²SCAN+rVV10, 16.7 in PBEsol and 13.8 in the LDA. Its own record lists a doubt.", "r²SCAN+rVV10": 24.4, "LDA": 19.1}]}, {"quantity": "1000 over the mean static permittivity", "methods_and_checks": [{"for": ["n = 0"], "about": "DFT in VASP at 0 K, in small ordered cells, from structures that the learned potential PET-MAD proposed. Each functional has its own relaxations. A ferroelectric cell's permittivity is that of one frozen domain. So a dopant or strain that makes it more polar can lower it here, and yet raise it at room temperature, by bringing the Curie point nearer. No such permittivity has a check against measurements. Of the checks against measurements that bear on such cells, r²SCAN+rVV10 passed 1 and missed 3, as the members' records say. Undoped rutile TiO₂ is much too soft here. Its permittivity in r²SCAN+rVV10 is about 270 along a and 440 along c, against a measured 90 and 167 at room temperature, and 115 and 251 at 4 K (Samara and Peercy). So it probably turns polar too readily with strain or dopants. In PBEsol even the stress-free crystal distorts, by its vibration at (½, ½, ¼), which the real one doesn't."}, {"for": ["n = 1 in 16 formula units, Ti₁₄Al₂O₃₁", "n = 1 in 8 formula units, Ti₆Al₂O₁₅"], "about": "DFT in VASP at 0 K, in small ordered cells, from structures that the learned potential PET-MAD proposed. Each functional has its own relaxations. A ferroelectric cell's permittivity is that of one frozen domain. So a dopant or strain that makes it more polar can lower it here, and yet raise it at room temperature, by bringing the Curie point nearer. No such permittivity has a check against measurements. Of the checks against measurements that bear on such cells, r²SCAN+rVV10 passed 1 and missed 4, as the members' records say. It missed the check of changes with doping and alloying. A doped cell is one arrangement in one shape of cell, either of which can decide the sign of a change. Undoped rutile TiO₂ is much too soft here. Its permittivity in r²SCAN+rVV10 is about 270 along a and 440 along c, against a measured 90 and 167 at room temperature, and 115 and 251 at 4 K (Samara and Peercy). So it probably turns polar too readily with strain or dopants. In PBEsol even the stress-free crystal distorts, by its vibration at (½, ½, ¼), which the real one doesn't."}], "members": [{"member": "n = 0", "note": "By formal charges, its ions' shifts give a polarisation in µC/cm² of 2.5 in r²SCAN+rVV10, 8.4 in PBEsol and 3 in the LDA. Its own record lists a doubt.", "r²SCAN+rVV10": 1.8, "LDA": 1.1}, {"member": "n = 1 in 16 formula units, Ti₁₄Al₂O₃₁", "note": "Its own record lists a doubt."}, {"member": "n = 1 in 8 formula units, Ti₆Al₂O₁₅", "note": "As the cell repeats, its added Al atoms form endless sheets of sites under 4.7 Å apart. By formal charges, its ions' shifts give a polarisation in µC/cm² of 14.5 in r²SCAN+rVV10, 16.7 in PBEsol and 13.8 in the LDA. Its own record lists a doubt.", "r²SCAN+rVV10": 18.1, "LDA": 16.6}]}, {"quantity": "the permittivity between fields of ±1 MV/cm normal to the film", "methods_and_checks": [{"for": ["n = 0"], "about": "DFT in VASP at 0 K, in small ordered cells, from structures that the learned potential PET-MAD proposed. Each functional has its own relaxations. Of the checks against measurements that bear on such cells, r²SCAN+rVV10 passed none and missed 1, as the members' records say."}, {"for": ["n = 1 in 16 formula units, Ti₁₄Al₂O₃₁", "n = 1 in 8 formula units, Ti₆Al₂O₁₅"], "about": "DFT in VASP at 0 K, in small ordered cells, from structures that the learned potential PET-MAD proposed. Each functional has its own relaxations. Of the checks against measurements that bear on such cells, r²SCAN+rVV10 passed none and missed 1, as the members' records say. A doped cell is one arrangement in one shape of cell, either of which can decide the sign of a change."}], "members": [{"member": "n = 0", "note": "Its own record lists a doubt.", "r²SCAN+rVV10": 129.0, "LDA": 110.0}, {"member": "n = 1 in 16 formula units, Ti₁₄Al₂O₃₁", "note": "Its own record lists a doubt."}, {"member": "n = 1 in 8 formula units, Ti₆Al₂O₁₅", "note": "As the cell repeats, its added Al atoms form endless sheets of sites under 4.7 Å apart. Its own record lists a doubt.", "r²SCAN+rVV10": 44.7, "LDA": 134.0}]}, {"quantity": "the gap, in eV", "methods_and_checks": [{"for": ["n = 0"], "about": "DFT in VASP at 0 K, in small ordered cells, from structures that the learned potential PET-MAD proposed. Each functional has its own relaxations, but for the hybrids and any G₀W₀, which are on the r²SCAN+rVV10 structures. Of the checks against measurements that bear on such cells, HSE06 passed 1 and missed none, as the members' records say."}, {"for": ["n = 1 in 16 formula units, Ti₁₄Al₂O₃₁", "n = 1 in 8 formula units, Ti₆Al₂O₁₅"], "about": "DFT in VASP at 0 K, in small ordered cells, from structures that the learned potential PET-MAD proposed. Each functional has its own relaxations, but for the hybrids and any G₀W₀, which are on the r²SCAN+rVV10 structures. Of the checks against measurements that bear on such cells, HSE06 passed 1 and missed none, as the members' records say. A doped cell is one arrangement in one shape of cell, either of which can decide the sign of a change."}], "members": [{"member": "n = 0", "note": "Its own record lists a doubt.", "r²SCAN+rVV10": 2.25, "LDA": 1.87, "HSE06": 3.45, "dielectric-dependent hybrid": 3.1}, {"member": "n = 1 in 16 formula units, Ti₁₄Al₂O₃₁", "note": "Its own record lists a doubt.", "r²SCAN+rVV10": 2.32, "LDA": 1.9, "HSE06": 3.51, "dielectric-dependent hybrid": 3.33}, {"member": "n = 1 in 8 formula units, Ti₆Al₂O₁₅", "note": "As the cell repeats, its added Al atoms form endless sheets of sites under 4.7 Å apart. Its own record lists a doubt.", "r²SCAN+rVV10": 2.58, "LDA": 2.19, "HSE06": 3.84, "dielectric-dependent hybrid": 3.81}], "agreement": {"margin": 0.02, "all methods": {"on_each_member's_sign": {"agree": 3, "disagree": 0}, "on_each_pair's_order": {"agree": 3, "disagree": 0}}, "LDA against r²SCAN+rVV10": {"on_each_member's_sign": {"agree": 3, "disagree": 0}, "on_each_pair's_order": {"agree": 3, "disagree": 0}, "mean_difference": -0.397, "mean_absolute_difference_as_percent_of_the_mean_size": 16.6, "mean_absolute_difference_in_changes_between_members_as_percent_of_their_mean_size": 12.1}, "HSE06 against r²SCAN+rVV10": {"on_each_member's_sign": {"agree": 3, "disagree": 0}, "on_each_pair's_order": {"agree": 3, "disagree": 0}, "mean_difference": 1.22, "mean_absolute_difference_as_percent_of_the_mean_size": 51.0, "mean_absolute_difference_in_changes_between_members_as_percent_of_their_mean_size": 21.2}, "dielectric-dependent hybrid against r²SCAN+rVV10": {"on_each_member's_sign": {"agree": 3, "disagree": 0}, "on_each_pair's_order": {"agree": 3, "disagree": 0}, "mean_difference": 1.03, "mean_absolute_difference_as_percent_of_the_mean_size": 43.2, "mean_absolute_difference_in_changes_between_members_as_percent_of_their_mean_size": 115.2}}}]}